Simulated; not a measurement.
{"material": "amorphous SnO₂ on GaN", "family": "amorphous insulators on GaN and silicon carbide", "design": {"channel": "GaN", "host": "Sn", "guest": null, "share": 0.5, "nitrogen": 0}, "what": "one periodic stack of amorphous SnO₂ and GaN(0001), with two interfaces", "formula": "Ga120Sn38H18N120O85", "method": "Quenched from the melt with the learned potential PET-MAD, and partly relaxed in r²SCAN with the channel's inner planes held. The barriers use this stack's line-up, HSE06 edges for the channel, and dielectric-dependent PBE0 edges for the vibrating glass. The channel is two mirrored halves, whose backs are capped with hydrogen and face each other across a gap.", "check_against_measurements": {"summary": "Barriers for holes were compared with 18 photoemission values from three groups, mostly of simple oxides on GaN. A change of insulator within one group's values was 0.63 eV off, against 1.03 eV for predicting no change, but among the metal oxides alone it was hardly better than predicting no change. Barriers for electrons failed the same check (1.6 eV off, no better than no change), and oxynitrides, the interface's own dipole and the other properties are unchecked.", "properties": {"barrier for holes": {"bar": "missed, with an error in a change of 0.63 eV, where 0.5 was allowed and predicting no change gives 1.03", "least_change_taken_as_resolved": "0.65 eV"}}, "failed": {"barrier for electrons": "an error in a change of 1.63 eV, against a bar of 0.50 and 1.60 for predicting no change"}}, "known_limit": "Against 12 measured cases on GaN and SiC, ten of this method's conduction edges were within about 0.8 eV, as often high as low. MgO's was about 3 eV too low, and that of an oxide of Al and Ti 1.5 eV too high. So a change in the barrier for electrons between insulators was no better than predicting none.", "caveats": ["By our own rule, a cell is partly crystallised if its cations' strongest Bragg peak is over half a perfect crystal's. Glassy ones have 0.15 to 0.4 of it, and some lie between.", "The hybrid's gaps of these glasses can miss those of real films by about 2 eV either way. Silica's is 9.9 eV against a measured 8.9 (Afanas'ev and Stesmans, 2000), and MgO's barriers on GaN are 2.3 eV for holes and 0.1 for electrons, against a measured 1.2 and 2.8 (Supardan and colleagues, 2019)."], "quench_ps": 13.8, "partly_crystallised": false, "strongest_bragg_peak_of_the_cations": 0.42, "barriers_ev": {"electrons": -1.112, "holes": 0.846}, "r2scan_gap_at_one_k_point_ev": 1.407, "largest_force_left_ev_angstrom": 0.065, "structure_from_learned_potential": {"lattice_angstrom": [[9.567, 5.524, 0.0], [-9.567, 5.524, 0.0], [0.0, 0.0, 46.38]], "sites_fractional": [["Ga", 0.004, 0.4982, 0.6035], ["Ga", 0.1645, 0.8286, 0.605], ["Ga", 0.9999, 0.9956, 0.6046], ["Ga", 0.1713, 0.3284, 0.6046], ["Ga", 0.3352, 0.6663, 0.6066], ["Ga", 0.3377, 0.161, 0.6037], ["Ga", 0.4982, 0.4947, 0.6083], ["Ga", 0.6692, 0.8363, 0.6074], ["Ga", 0.5026, 0.9978, 0.6022], ["Ga", 0.668, 0.3308, 0.6051], ["Ga", 0.8343, 0.6652, 0.6062], ["Ga", 0.8352, 0.1633, 0.605], ["N", 0.1699, 0.6638, 0.5907], ["N", 0.333, 0.9932, 0.5902], ["N", 0.1698, 0.1622, 0.5909], ["N", 0.3359, 0.4986, 0.5923], ["N", 0.5025, 0.8298, 0.591], ["N", 0.5027, 0.3333, 0.591], ["N", 0.6653, 0.6651, 0.5939], ["N", 0.8329, 0.9974, 0.5908], ["N", 0.6711, 0.1673, 0.5906], ["N", 0.8352, 0.4983, 0.5914], ["N", 0.9977, 0.828, 0.5905], ["N", 0.0038, 0.3304, 0.5914], ["Ga", 0.1678, 0.6667, 0.5491], ["Ga", 0.3326, 0.9988, 0.5486], ["Ga", 0.1669, 0.1659, 0.549], ["Ga", 0.3344, 0.5003, 0.5499], ["Ga", 0.5005, 0.8321, 0.5492], ["Ga", 0.5006, 0.3342, 0.5493], ["Ga", 0.6662, 0.6665, 0.5506], ["Ga", 0.8327, 0.9992, 0.5492], ["Ga", 0.6679, 0.1675, 0.5488], ["Ga", 0.8334, 0.5, 0.5493], ["Ga", 0.9995, 0.8323, 0.5491], ["Ga", 0.0005, 0.3327, 0.5491], ["N", 0.0, 0.5, 0.5352], ["N", 0.1667, 0.8333, 0.5352], ["N", 0.0, 0.0, 0.5352], ["N", 0.1667, 0.3333, 0.5352], ["N", 0.3333, 0.6667, 0.5352], ["N", 0.3333, 0.1667, 0.5352], ["N", 0.5, 0.5, 0.5352], ["N", 0.6667, 0.8333, 0.5352], ["N", 0.5, 0.0, 0.5352], ["N", 0.6667, 0.3333, 0.5352], ["N", 0.8333, 0.6667, 0.5352], ["N", 0.8333, 0.1667, 0.5352], ["Ga", 0.0, 0.5, 0.493], ["Ga", 0.1667, 0.8333, 0.493], ["Ga", 0.0, 0.0, 0.493], ["Ga", 0.1667, 0.3333, 0.493], ["Ga", 0.3333, 0.6667, 0.493], ["Ga", 0.3333, 0.1667, 0.493], ["Ga", 0.5, 0.5, 0.493], ["Ga", 0.6667, 0.8333, 0.493], ["Ga", 0.5, 0.0, 0.493], ["Ga", 0.6667, 0.3333, 0.493], ["Ga", 0.8333, 0.6667, 0.493], ["Ga", 0.8333, 0.1667, 0.493], ["N", 0.1667, 0.6667, 0.4792], ["N", 0.3333, 1.0, 0.4792], ["N", 0.1667, 0.1667, 0.4792], ["N", 0.3333, 0.5, 0.4792], ["N", 0.5, 0.8333, 0.4792], ["N", 0.5, 0.3333, 0.4792], ["N", 0.6667, 0.6667, 0.4792], ["N", 0.8333, 1.0, 0.4792], ["N", 0.6667, 0.1667, 0.4792], ["N", 0.8333, 0.5, 0.4792], ["N", 0.0, 0.8333, 0.4792], ["N", 1.0, 0.3333, 0.4792], ["Ga", 0.1667, 0.6667, 0.437], ["Ga", 0.3333, 1.0, 0.437], ["Ga", 0.1667, 0.1667, 0.437], ["Ga", 0.3333, 0.5, 0.437], ["Ga", 0.5, 0.8333, 0.437], ["Ga", 0.5, 0.3333, 0.437], ["Ga", 0.6667, 0.6667, 0.437], ["Ga", 0.8333, 1.0, 0.437], ["Ga", 0.6667, 0.1667, 0.437], ["Ga", 0.8333, 0.5, 0.437], ["Ga", 0.0, 0.8333, 0.437], ["Ga", 1.0, 0.3333, 0.437], ["N", 0.0, 0.5, 0.4232], ["N", 0.1667, 0.8333, 0.4232], ["N", 0.0, 0.0, 0.4232], ["N", 0.1667, 0.3333, 0.4232], ["N", 0.3333, 0.6667, 0.4232], ["N", 0.3333, 0.1667, 0.4232], ["N", 0.5, 0.5, 0.4232], ["N", 0.6667, 0.8333, 0.4232], ["N", 0.5, 0.0, 0.4232], ["N", 0.6667, 0.3333, 0.4232], ["N", 0.8333, 0.6667, 0.4232], ["N", 0.8333, 0.1667, 0.4232], ["Ga", 0.0, 0.5, 0.381], ["Ga", 0.1667, 0.8333, 0.381], ["Ga", 0.0, 0.0, 0.381], ["Ga", 0.1667, 0.3333, 0.381], ["Ga", 0.3333, 0.6667, 0.381], ["Ga", 0.3333, 0.1667, 0.381], ["Ga", 0.5, 0.5, 0.381], ["Ga", 0.6667, 0.8333, 0.381], ["Ga", 0.5, 0.0, 0.381], ["Ga", 0.6667, 0.3333, 0.381], ["Ga", 0.8333, 0.6667, 0.381], ["Ga", 0.8333, 0.1667, 0.381], ["N", 0.1667, 0.6667, 0.3672], ["N", 0.3333, 1.0, 0.3672], ["N", 0.1667, 0.1667, 0.3672], ["N", 0.3333, 0.5, 0.3672], ["N", 0.5, 0.8333, 0.3672], ["N", 0.5, 0.3333, 0.3672], ["N", 0.6667, 0.6667, 0.3672], ["N", 0.8333, 1.0, 0.3672], ["N", 0.6667, 0.1667, 0.3672], ["N", 0.8333, 0.5, 0.3672], ["N", 0.0, 0.8333, 0.3672], ["N", 1.0, 0.3333, 0.3672], ["H", 0.3333, 1.0, 0.3452], ["H", 0.1667, 0.1667, 0.3452], ["H", 0.3333, 0.5, 0.3452], ["H", 0.5, 0.8333, 0.3452], ["H", 0.6667, 0.6667, 0.3452], ["H", 0.6667, 0.1667, 0.3452], ["H", 0.8333, 0.5, 0.3452], ["H", 0.0, 0.8333, 0.3452], ["H", 1.0, 0.3333, 0.3452], ["Ga", 0.0015, 0.5059, 0.0006], ["Ga", 0.1697, 0.8371, 0.9995], ["Ga", 0.0007, 0.0047, 0.9989], ["Ga", 0.1689, 0.3354, 0.9999], ["Ga", 0.3325, 0.6682, 0.0002], ["Ga", 0.3322, 0.1685, 0.0003], ["Ga", 0.5007, 0.5055, 0.0003], ["Ga", 0.6697, 0.8373, 0.0005], ["Ga", 0.5004, 0.0052, 0.9994], ["Ga", 0.669, 0.3351, 0.0013], ["Ga", 0.8318, 0.6683, 0.0008], ["Ga", 0.8323, 0.167, 0.9997], ["N", 0.1682, 0.6711, 0.0144], ["N", 0.334, 0.0026, 0.0142], ["N", 0.1661, 0.1688, 0.0143], ["N", 0.333, 0.5024, 0.0143], ["N", 0.5003, 0.8367, 0.0127], ["N", 0.501, 0.337, 0.013], ["N", 0.6668, 0.6696, 0.0147], ["N", 0.8356, 0.0036, 0.0143], ["N", 0.6673, 0.1678, 0.0144], ["N", 0.834, 0.5029, 0.0148], ["N", 0.0014, 0.8367, 0.0125], ["N", 0.0005, 0.3363, 0.0125], ["Ga", 0.1671, 0.6675, 0.056], ["Ga", 0.3336, 0.0001, 0.0559], ["Ga", 0.1663, 0.1667, 0.0559], ["Ga", 0.3332, 0.5002, 0.056], ["Ga", 0.5001, 0.834, 0.0553], ["Ga", 0.5, 0.3339, 0.0556], ["Ga", 0.6667, 0.667, 0.0562], ["Ga", 0.834, 0.0006, 0.0559], ["Ga", 0.6668, 0.1663, 0.056], ["Ga", 0.8336, 0.5005, 0.0563], ["Ga", 0.0006, 0.8342, 0.0552], ["Ga", 0.0001, 0.3335, 0.0553], ["N", 0.0, 0.5, 0.0698], ["N", 0.1667, 0.8333, 0.0698], ["N", 0.0, 0.0, 0.0698], ["N", 0.1667, 0.3333, 0.0698], ["N", 0.3333, 0.6667, 0.0698], ["N", 0.3333, 0.1667, 0.0698], ["N", 0.5, 0.5, 0.0698], ["N", 0.6667, 0.8333, 0.0698], ["N", 0.5, 0.0, 0.0698], ["N", 0.6667, 0.3333, 0.0698], ["N", 0.8333, 0.6667, 0.0698], ["N", 0.8333, 0.1667, 0.0698], ["Ga", 0.0, 0.5, 0.112], ["Ga", 0.1667, 0.8333, 0.112], ["Ga", 0.0, 0.0, 0.112], ["Ga", 0.1667, 0.3333, 0.112], ["Ga", 0.3333, 0.6667, 0.112], ["Ga", 0.3333, 0.1667, 0.112], ["Ga", 0.5, 0.5, 0.112], ["Ga", 0.6667, 0.8333, 0.112], ["Ga", 0.5, 0.0, 0.112], ["Ga", 0.6667, 0.3333, 0.112], ["Ga", 0.8333, 0.6667, 0.112], ["Ga", 0.8333, 0.1667, 0.112], ["N", 0.1667, 0.6667, 0.1258], ["N", 0.3333, 1.0, 0.1258], ["N", 0.1667, 0.1667, 0.1258], ["N", 0.3333, 0.5, 0.1258], ["N", 0.5, 0.8333, 0.1258], ["N", 0.5, 0.3333, 0.1258], ["N", 0.6667, 0.6667, 0.1258], ["N", 0.8333, 1.0, 0.1258], ["N", 0.6667, 0.1667, 0.1258], ["N", 0.8333, 0.5, 0.1258], ["N", 0.0, 0.8333, 0.1258], ["N", 1.0, 0.3333, 0.1258], ["Ga", 0.1667, 0.6667, 0.168], ["Ga", 0.3333, 1.0, 0.168], ["Ga", 0.1667, 0.1667, 0.168], ["Ga", 0.3333, 0.5, 0.168], ["Ga", 0.5, 0.8333, 0.168], ["Ga", 0.5, 0.3333, 0.168], ["Ga", 0.6667, 0.6667, 0.168], ["Ga", 0.8333, 1.0, 0.168], ["Ga", 0.6667, 0.1667, 0.168], ["Ga", 0.8333, 0.5, 0.168], ["Ga", 0.0, 0.8333, 0.168], ["Ga", 1.0, 0.3333, 0.168], ["N", 0.0, 0.5, 0.1818], ["N", 0.1667, 0.8333, 0.1818], ["N", 0.0, 0.0, 0.1818], ["N", 0.1667, 0.3333, 0.1818], ["N", 0.3333, 0.6667, 0.1818], ["N", 0.3333, 0.1667, 0.1818], ["N", 0.5, 0.5, 0.1818], ["N", 0.6667, 0.8333, 0.1818], ["N", 0.5, 0.0, 0.1818], ["N", 0.6667, 0.3333, 0.1818], ["N", 0.8333, 0.6667, 0.1818], ["N", 0.8333, 0.1667, 0.1818], ["Ga", 0.0, 0.5, 0.224], ["Ga", 0.1667, 0.8333, 0.224], ["Ga", 0.0, 0.0, 0.224], ["Ga", 0.1667, 0.3333, 0.224], ["Ga", 0.3333, 0.6667, 0.224], ["Ga", 0.3333, 0.1667, 0.224], ["Ga", 0.5, 0.5, 0.224], ["Ga", 0.6667, 0.8333, 0.224], ["Ga", 0.5, 0.0, 0.224], ["Ga", 0.6667, 0.3333, 0.224], ["Ga", 0.8333, 0.6667, 0.224], ["Ga", 0.8333, 0.1667, 0.224], ["N", 0.1667, 0.6667, 0.2378], ["N", 0.3333, 1.0, 0.2378], ["N", 0.1667, 0.1667, 0.2378], ["N", 0.3333, 0.5, 0.2378], ["N", 0.5, 0.8333, 0.2378], ["N", 0.5, 0.3333, 0.2378], ["N", 0.6667, 0.6667, 0.2378], ["N", 0.8333, 1.0, 0.2378], ["N", 0.6667, 0.1667, 0.2378], ["N", 0.8333, 0.5, 0.2378], ["N", 0.0, 0.8333, 0.2378], ["N", 1.0, 0.3333, 0.2378], ["H", 0.3333, 1.0, 0.2598], ["H", 0.1667, 0.1667, 0.2598], ["H", 0.3333, 0.5, 0.2598], ["H", 0.5, 0.8333, 0.2598], ["H", 0.6667, 0.6667, 0.2598], ["H", 0.6667, 0.1667, 0.2598], ["H", 0.8333, 0.5, 0.2598], ["H", 0.0, 0.8333, 0.2598], ["H", 1.0, 0.3333, 0.2598], ["Sn", 0.3038, 0.2579, 0.6705], ["O", 0.0474, 0.5569, 0.7599], ["O", 0.8428, 0.352, 0.9142], ["O", 0.1852, 0.0832, 0.6916], ["Sn", 0.2192, 0.9422, 0.7099], ["O", 0.8432, 0.4995, 0.6902], ["O", 0.6929, 0.3399, 0.7421], ["O", 0.8114, 0.1455, 0.96], ["O", 0.8036, 0.6462, 0.9614], ["O", 0.0049, 0.1793, 0.9131], ["O", 0.1822, 0.3953, 0.7637], ["Sn", 0.6582, 0.4735, 0.6709], ["O", 0.521, 0.1788, 0.7933], ["O", 0.9864, 0.6605, 0.9134], ["Sn", 0.1692, 0.1734, 0.9332], ["O", 0.1658, 0.5139, 0.915], ["Sn", 0.0472, 0.9062, 0.8234], ["O", 0.1761, 0.3179, 0.6452], ["Sn", 0.005, 0.656, 0.6665], ["O", 0.4936, 0.6707, 0.9135], ["O", 0.1461, 0.8074, 0.6433], ["O", 0.1732, 0.3727, 0.8655], ["O", 0.8502, 0.2099, 0.8679], ["Sn", 0.4313, 0.2562, 0.8169], ["O", 0.3046, 0.3424, 0.8146], ["Sn", 0.6765, 0.1777, 0.9346], ["O", 0.8619, 0.8767, 0.7019], ["O", 0.0179, 0.0733, 0.827], ["O", 0.2417, 0.0539, 0.8052], ["O", 0.5026, 0.0405, 0.9602], ["Sn", 0.1152, 0.2339, 0.7942], ["O", 0.9817, 0.1738, 0.6925], ["Sn", 0.0328, 0.736, 0.7678], ["O", 0.8908, 0.2783, 0.743], ["O", 0.4995, 0.5429, 0.9613], ["Sn", 0.2469, 0.6064, 0.771], ["O", 0.4572, 0.7443, 0.7827], ["O", 0.6114, 0.4631, 0.8024], ["O", 0.5336, 0.6635, 0.8279], ["Sn", 0.2027, 0.7183, 0.8384], ["O", 0.0567, 0.7236, 0.811], ["O", 0.3568, 0.6448, 0.7345], ["O", 0.3441, 0.0643, 0.7406], ["Sn", 0.6668, 0.6797, 0.9357], ["O", 0.3752, 0.8891, 0.8198], ["O", 0.9352, 0.844, 0.7857], ["Sn", 0.3358, 0.5099, 0.844], ["O", 0.3369, 0.8464, 0.9126], ["O", 0.6634, 0.3203, 0.6451], ["O", 0.0132, 0.4926, 0.6441], ["Sn", 0.8626, 0.9888, 0.6697], ["O", 0.8591, 0.7632, 0.8456], ["Sn", 0.8382, 0.0067, 0.933], ["O", 0.3058, 0.6487, 0.9606], ["O", 0.7441, 0.5024, 0.8633], ["Sn", 0.5065, 0.3481, 0.8912], ["O", 0.2667, 0.3731, 0.7011], ["Sn", 0.0726, 0.2844, 0.7286], ["Sn", 0.5223, 0.1431, 0.6696], ["Sn", 0.8876, 0.9086, 0.7447], ["O", 0.0442, 0.5553, 0.8633], ["O", 0.3522, 0.6766, 0.6458], ["O", 0.3432, 0.3485, 0.9143], ["O", 0.824, 0.6328, 0.6464], ["Sn", 0.8297, 0.5048, 0.9374], ["O", 0.6206, 0.9273, 0.8591], ["Sn", 0.9017, 0.4607, 0.729], ["O", 0.4922, 0.4857, 0.8636], ["O", 0.2039, 0.0417, 0.9105], ["O", 0.4506, 0.4472, 0.7516], ["O", 0.3102, 0.1521, 0.9614], ["Sn", 0.9385, 0.6588, 0.8711], ["O", 0.5297, 0.9839, 0.756], ["Sn", 0.3304, 0.5061, 0.9355], ["O", 0.9882, 0.975, 0.6428], ["Sn", 0.6666, 0.593, 0.8368], ["O", 0.7001, 0.3371, 0.9621], ["O", 0.1948, 0.3383, 0.9603], ["O", 0.489, 0.4628, 0.6484], ["O", 0.0541, 0.4366, 0.7032], ["O", 0.7193, 0.985, 0.8052], ["Sn", 0.3707, 0.9974, 0.7783], ["O", 0.3578, 0.1513, 0.6426], ["Sn", 0.0183, 0.3343, 0.6651], ["O", 0.0025, 0.0309, 0.9595], ["O", 0.6589, 0.003, 0.9158], ["Sn", 0.6864, 0.1474, 0.737], ["O", 0.5452, 0.7659, 0.7009], ["O", 0.6886, 0.7308, 0.7539], ["O", 0.6969, 0.8444, 0.9616], ["Sn", 0.8528, 0.1138, 0.8334], ["O", 0.8643, 0.1661, 0.6446], ["Sn", 0.4412, 0.5411, 0.715], ["O", 0.7533, 0.993, 0.7399], ["O", 0.1223, 0.8351, 0.8592], ["Sn", 0.1671, 0.6799, 0.935], ["Sn", 0.3405, 0.0201, 0.934], ["O", 0.4539, 0.2237, 0.8575], ["O", 0.3541, 0.6995, 0.8625], ["Sn", 0.5005, 0.8373, 0.893], ["Sn", 0.4822, 0.8398, 0.6679], ["O", 0.5306, 0.0072, 0.6413], ["O", 0.6727, 0.867, 0.648], ["O", 0.8007, 0.8354, 0.9107], ["O", 0.6591, 0.5027, 0.917], ["O", 0.4918, 0.2889, 0.6894], ["O", 0.6714, 0.1401, 0.6945], ["O", 0.2301, 0.5739, 0.8146], ["O", 0.0033, 0.5464, 0.9618], ["O", 0.3916, 0.948, 0.6882], ["O", 0.2425, 0.7972, 0.7666], ["O", 0.5177, 0.1885, 0.9138], ["Sn", 0.646, 0.5053, 0.7559], ["Sn", 0.5348, 0.8465, 0.8206], ["O", 0.0574, 0.8818, 0.7389], ["O", 0.8491, 0.6015, 0.749], ["O", 0.0422, 0.1237, 0.7561], ["O", 0.1063, 0.7324, 0.7026], ["Sn", 0.0143, 0.3659, 0.8869], ["Sn", 0.5647, 0.8197, 0.7457], ["O", 0.1982, 0.846, 0.9596], ["O", 0.9727, 0.2738, 0.8083], ["O", 0.6263, 0.5583, 0.7063]]}, "structure_after_r2scan": {"lattice_angstrom": [[9.567, 5.524, 0.0], [-9.567, 5.524, 0.0], [0.0, 0.0, 46.38]], "sites_fractional": [["Ga", 0.0024, 0.4973, 0.6034], ["Ga", 0.1625, 0.8271, 0.6049], ["Ga", 0.9977, 0.9939, 0.6045], ["Ga", 0.1694, 0.3274, 0.6045], ["Ga", 0.3337, 0.6649, 0.6064], ["Ga", 0.3356, 0.16, 0.6034], ["Ga", 0.4964, 0.4931, 0.608], ["Ga", 0.6669, 0.8349, 0.6072], ["Ga", 0.5008, 0.9965, 0.6019], ["Ga", 0.6662, 0.3294, 0.605], ["Ga", 0.8319, 0.6638, 0.606], ["Ga", 0.8335, 0.162, 0.6047], ["N", 0.1684, 0.6627, 0.5907], ["N", 0.3311, 0.9921, 0.5903], ["N", 0.1677, 0.1612, 0.5911], ["N", 0.3342, 0.4973, 0.5923], ["N", 0.5009, 0.8288, 0.591], ["N", 0.5011, 0.3319, 0.591], ["N", 0.6635, 0.664, 0.5939], ["N", 0.831, 0.9962, 0.5908], ["N", 0.6695, 0.1661, 0.5907], ["N", 0.8336, 0.4971, 0.5916], ["N", 0.9961, 0.827, 0.5906], ["N", 0.0022, 0.3295, 0.5914], ["Ga", 0.1677, 0.6667, 0.5491], ["Ga", 0.3324, 0.9986, 0.5486], ["Ga", 0.1666, 0.1658, 0.549], ["Ga", 0.3341, 0.5002, 0.5498], ["Ga", 0.5004, 0.8319, 0.5491], ["Ga", 0.5005, 0.334, 0.5492], ["Ga", 0.666, 0.6665, 0.5504], ["Ga", 0.8325, 0.999, 0.5491], ["Ga", 0.6677, 0.1675, 0.5487], ["Ga", 0.8332, 0.5, 0.5493], ["Ga", 0.9993, 0.8322, 0.549], ["Ga", 0.0004, 0.3328, 0.549], ["N", 0.0, 0.5, 0.5352], ["N", 0.1667, 0.8333, 0.5352], ["N", 0.0, 0.0, 0.5352], ["N", 0.1667, 0.3333, 0.5352], ["N", 0.3333, 0.6667, 0.5352], ["N", 0.3333, 0.1667, 0.5352], ["N", 0.5, 0.5, 0.5352], ["N", 0.6667, 0.8333, 0.5352], ["N", 0.5, 0.0, 0.5352], ["N", 0.6667, 0.3333, 0.5352], ["N", 0.8333, 0.6667, 0.5352], ["N", 0.8333, 0.1667, 0.5352], ["Ga", 0.0, 0.5, 0.493], ["Ga", 0.1667, 0.8333, 0.493], ["Ga", 0.0, 0.0, 0.493], ["Ga", 0.1667, 0.3333, 0.493], ["Ga", 0.3333, 0.6667, 0.493], ["Ga", 0.3333, 0.1667, 0.493], ["Ga", 0.5, 0.5, 0.493], ["Ga", 0.6667, 0.8333, 0.493], ["Ga", 0.5, 0.0, 0.493], ["Ga", 0.6667, 0.3333, 0.493], ["Ga", 0.8333, 0.6667, 0.493], ["Ga", 0.8333, 0.1667, 0.493], ["N", 0.1667, 0.6667, 0.4792], ["N", 0.3333, 1.0, 0.4792], ["N", 0.1667, 0.1667, 0.4792], ["N", 0.3333, 0.5, 0.4792], ["N", 0.5, 0.8333, 0.4792], ["N", 0.5, 0.3333, 0.4792], ["N", 0.6667, 0.6667, 0.4792], ["N", 0.8333, 1.0, 0.4792], ["N", 0.6667, 0.1667, 0.4792], ["N", 0.8333, 0.5, 0.4792], ["N", 0.0, 0.8333, 0.4792], ["N", 1.0, 0.3333, 0.4792], ["Ga", 0.1667, 0.6667, 0.437], ["Ga", 0.3333, 1.0, 0.437], ["Ga", 0.1667, 0.1667, 0.437], ["Ga", 0.3333, 0.5, 0.437], ["Ga", 0.5, 0.8333, 0.437], ["Ga", 0.5, 0.3333, 0.437], ["Ga", 0.6667, 0.6667, 0.437], ["Ga", 0.8333, 1.0, 0.437], ["Ga", 0.6667, 0.1667, 0.437], ["Ga", 0.8333, 0.5, 0.437], ["Ga", 0.0, 0.8333, 0.437], ["Ga", 1.0, 0.3333, 0.437], ["N", 0.0, 0.5, 0.4232], ["N", 0.1667, 0.8333, 0.4232], ["N", 0.0, 0.0, 0.4232], ["N", 0.1667, 0.3333, 0.4232], ["N", 0.3333, 0.6667, 0.4232], ["N", 0.3333, 0.1667, 0.4232], ["N", 0.5, 0.5, 0.4232], ["N", 0.6667, 0.8333, 0.4232], ["N", 0.5, 0.0, 0.4232], ["N", 0.6667, 0.3333, 0.4232], ["N", 0.8333, 0.6667, 0.4232], ["N", 0.8333, 0.1667, 0.4232], ["Ga", 0.0, 0.5, 0.381], ["Ga", 0.1667, 0.8333, 0.381], ["Ga", 0.0, 0.0, 0.381], ["Ga", 0.1667, 0.3333, 0.381], ["Ga", 0.3333, 0.6667, 0.381], ["Ga", 0.3333, 0.1667, 0.381], ["Ga", 0.5, 0.5, 0.381], ["Ga", 0.6667, 0.8333, 0.381], ["Ga", 0.5, 0.0, 0.381], ["Ga", 0.6667, 0.3333, 0.381], ["Ga", 0.8333, 0.6667, 0.381], ["Ga", 0.8333, 0.1667, 0.381], ["N", 0.1667, 0.6667, 0.3672], ["N", 0.3333, 1.0, 0.3672], ["N", 0.1667, 0.1667, 0.3672], ["N", 0.3333, 0.5, 0.3672], ["N", 0.5, 0.8333, 0.3672], ["N", 0.5, 0.3333, 0.3672], ["N", 0.6667, 0.6667, 0.3672], ["N", 0.8333, 1.0, 0.3672], ["N", 0.6667, 0.1667, 0.3672], ["N", 0.8333, 0.5, 0.3672], ["N", 0.0, 0.8333, 0.3672], ["N", 1.0, 0.3333, 0.3672], ["H", 0.3333, 1.0, 0.3452], ["H", 0.1667, 0.1667, 0.3452], ["H", 0.3333, 0.5, 0.3452], ["H", 0.5, 0.8333, 0.3452], ["H", 0.6667, 0.6667, 0.3452], ["H", 0.6667, 0.1667, 0.3452], ["H", 0.8333, 0.5, 0.3452], ["H", 0.0, 0.8333, 0.3452], ["H", 1.0, 0.3333, 0.3452], ["Ga", 0.0009, 0.5068, 0.0007], ["Ga", 0.1689, 0.838, 0.9995], ["Ga", 0.0002, 0.0059, 0.999], ["Ga", 0.1683, 0.3362, 0.9999], ["Ga", 0.3318, 0.6691, 0.0001], ["Ga", 0.3314, 0.1693, 0.0003], ["Ga", 0.5002, 0.5067, 0.0002], ["Ga", 0.6691, 0.8384, 0.0006], ["Ga", 0.4995, 0.006, 0.9993], ["Ga", 0.668, 0.3359, 0.0013], ["Ga", 0.8311, 0.6693, 0.0009], ["Ga", 0.8316, 0.1679, 0.9996], ["N", 0.1677, 0.672, 0.0142], ["N", 0.3334, 0.0034, 0.0141], ["N", 0.1656, 0.1698, 0.0142], ["N", 0.3326, 0.5035, 0.0141], ["N", 0.4997, 0.8377, 0.0125], ["N", 0.5003, 0.338, 0.0129], ["N", 0.6663, 0.6707, 0.0146], ["N", 0.8351, 0.0047, 0.0142], ["N", 0.6666, 0.1686, 0.0142], ["N", 0.8335, 0.5038, 0.0146], ["N", 0.0009, 0.8378, 0.0124], ["N", 1.0, 0.3371, 0.0124], ["Ga", 0.167, 0.6677, 0.056], ["Ga", 0.3335, 0.0002, 0.0559], ["Ga", 0.1662, 0.1669, 0.0559], ["Ga", 0.3331, 0.5004, 0.056], ["Ga", 0.4999, 0.8341, 0.0554], ["Ga", 0.4999, 0.334, 0.0556], ["Ga", 0.6666, 0.6671, 0.0563], ["Ga", 0.834, 0.0008, 0.0559], ["Ga", 0.6666, 0.1664, 0.056], ["Ga", 0.8335, 0.5006, 0.0563], ["Ga", 0.0005, 0.8344, 0.0553], ["Ga", 1.0, 0.3336, 0.0554], ["N", 0.0, 0.5, 0.0698], ["N", 0.1667, 0.8333, 0.0698], ["N", 0.0, 0.0, 0.0698], ["N", 0.1667, 0.3333, 0.0698], ["N", 0.3333, 0.6667, 0.0698], ["N", 0.3333, 0.1667, 0.0698], ["N", 0.5, 0.5, 0.0698], ["N", 0.6667, 0.8333, 0.0698], ["N", 0.5, 0.0, 0.0698], ["N", 0.6667, 0.3333, 0.0698], ["N", 0.8333, 0.6667, 0.0698], ["N", 0.8333, 0.1667, 0.0698], ["Ga", 0.0, 0.5, 0.112], ["Ga", 0.1667, 0.8333, 0.112], ["Ga", 0.0, 0.0, 0.112], ["Ga", 0.1667, 0.3333, 0.112], ["Ga", 0.3333, 0.6667, 0.112], ["Ga", 0.3333, 0.1667, 0.112], ["Ga", 0.5, 0.5, 0.112], ["Ga", 0.6667, 0.8333, 0.112], ["Ga", 0.5, 0.0, 0.112], ["Ga", 0.6667, 0.3333, 0.112], ["Ga", 0.8333, 0.6667, 0.112], ["Ga", 0.8333, 0.1667, 0.112], ["N", 0.1667, 0.6667, 0.1258], ["N", 0.3333, 1.0, 0.1258], ["N", 0.1667, 0.1667, 0.1258], ["N", 0.3333, 0.5, 0.1258], ["N", 0.5, 0.8333, 0.1258], ["N", 0.5, 0.3333, 0.1258], ["N", 0.6667, 0.6667, 0.1258], ["N", 0.8333, 1.0, 0.1258], ["N", 0.6667, 0.1667, 0.1258], ["N", 0.8333, 0.5, 0.1258], ["N", 0.0, 0.8333, 0.1258], ["N", 1.0, 0.3333, 0.1258], ["Ga", 0.1667, 0.6667, 0.168], ["Ga", 0.3333, 1.0, 0.168], ["Ga", 0.1667, 0.1667, 0.168], ["Ga", 0.3333, 0.5, 0.168], ["Ga", 0.5, 0.8333, 0.168], ["Ga", 0.5, 0.3333, 0.168], ["Ga", 0.6667, 0.6667, 0.168], ["Ga", 0.8333, 1.0, 0.168], ["Ga", 0.6667, 0.1667, 0.168], ["Ga", 0.8333, 0.5, 0.168], ["Ga", 0.0, 0.8333, 0.168], ["Ga", 1.0, 0.3333, 0.168], ["N", 0.0, 0.5, 0.1818], ["N", 0.1667, 0.8333, 0.1818], ["N", 0.0, 0.0, 0.1818], ["N", 0.1667, 0.3333, 0.1818], ["N", 0.3333, 0.6667, 0.1818], ["N", 0.3333, 0.1667, 0.1818], ["N", 0.5, 0.5, 0.1818], ["N", 0.6667, 0.8333, 0.1818], ["N", 0.5, 0.0, 0.1818], ["N", 0.6667, 0.3333, 0.1818], ["N", 0.8333, 0.6667, 0.1818], ["N", 0.8333, 0.1667, 0.1818], ["Ga", 0.0, 0.5, 0.224], ["Ga", 0.1667, 0.8333, 0.224], ["Ga", 0.0, 0.0, 0.224], ["Ga", 0.1667, 0.3333, 0.224], ["Ga", 0.3333, 0.6667, 0.224], ["Ga", 0.3333, 0.1667, 0.224], ["Ga", 0.5, 0.5, 0.224], ["Ga", 0.6667, 0.8333, 0.224], ["Ga", 0.5, 0.0, 0.224], ["Ga", 0.6667, 0.3333, 0.224], ["Ga", 0.8333, 0.6667, 0.224], ["Ga", 0.8333, 0.1667, 0.224], ["N", 0.1667, 0.6667, 0.2378], ["N", 0.3333, 1.0, 0.2378], ["N", 0.1667, 0.1667, 0.2378], ["N", 0.3333, 0.5, 0.2378], ["N", 0.5, 0.8333, 0.2378], ["N", 0.5, 0.3333, 0.2378], ["N", 0.6667, 0.6667, 0.2378], ["N", 0.8333, 1.0, 0.2378], ["N", 0.6667, 0.1667, 0.2378], ["N", 0.8333, 0.5, 0.2378], ["N", 0.0, 0.8333, 0.2378], ["N", 1.0, 0.3333, 0.2378], ["H", 0.3333, 1.0, 0.2598], ["H", 0.1667, 0.1667, 0.2598], ["H", 0.3333, 0.5, 0.2598], ["H", 0.5, 0.8333, 0.2598], ["H", 0.6667, 0.6667, 0.2598], ["H", 0.6667, 0.1667, 0.2598], ["H", 0.8333, 0.5, 0.2598], ["H", 0.0, 0.8333, 0.2598], ["H", 1.0, 0.3333, 0.2598], ["Sn", 0.2959, 0.253, 0.6706], ["O", 0.037, 0.5526, 0.7596], ["O", 0.8388, 0.352, 0.9141], ["O", 0.1758, 0.0773, 0.6912], ["Sn", 0.2089, 0.9372, 0.71], ["O", 0.8351, 0.4941, 0.6902], ["O", 0.6803, 0.3332, 0.7413], ["O", 0.8082, 0.1463, 0.9599], ["O", 0.8022, 0.6474, 0.9613], ["O", 0.0027, 0.181, 0.913], ["O", 0.1697, 0.3904, 0.7642], ["Sn", 0.6512, 0.4696, 0.6707], ["O", 0.5086, 0.173, 0.7935], ["O", 0.9821, 0.6591, 0.9131], ["Sn", 0.1678, 0.1751, 0.9331], ["O", 0.1643, 0.5148, 0.9145], ["Sn", 0.0335, 0.8996, 0.8235], ["O", 0.1712, 0.3147, 0.6453], ["Sn", 0.9977, 0.6511, 0.6663], ["O", 0.4921, 0.6725, 0.9132], ["O", 0.1388, 0.8021, 0.6432], ["O", 0.1647, 0.3695, 0.8649], ["O", 0.8429, 0.2063, 0.8685], ["Sn", 0.4168, 0.2486, 0.817], ["O", 0.2916, 0.3364, 0.8146], ["Sn", 0.6728, 0.1779, 0.9345], ["O", 0.8511, 0.874, 0.7019], ["O", 0.0014, 0.0651, 0.827], ["O", 0.2287, 0.0471, 0.8056], ["O", 0.4999, 0.0404, 0.9599], ["Sn", 0.1002, 0.2286, 0.7946], ["O", 0.977, 0.1704, 0.6926], ["Sn", 0.0206, 0.7304, 0.7678], ["O", 0.8799, 0.2724, 0.7427], ["O", 0.4984, 0.5438, 0.961], ["Sn", 0.2359, 0.6024, 0.7708], ["O", 0.4455, 0.7412, 0.7826], ["O", 0.5981, 0.4568, 0.8018], ["O", 0.5245, 0.6588, 0.8267], ["Sn", 0.192, 0.7141, 0.8384], ["O", 0.0451, 0.7174, 0.8109], ["O", 0.345, 0.6395, 0.7343], ["O", 0.3288, 0.0608, 0.7411], ["Sn", 0.6659, 0.6816, 0.9357], ["O", 0.3639, 0.8841, 0.8198], ["O", 0.9223, 0.8374, 0.7859], ["Sn", 0.3273, 0.5071, 0.8436], ["O", 0.3332, 0.8469, 0.9122], ["O", 0.6567, 0.3164, 0.6452], ["O", 0.0093, 0.4899, 0.6443], ["Sn", 0.8558, 0.9865, 0.6695], ["O", 0.8458, 0.7549, 0.8456], ["Sn", 0.836, 0.0081, 0.9331], ["O", 0.3038, 0.6497, 0.9603], ["O", 0.7327, 0.4933, 0.8624], ["Sn", 0.5052, 0.3497, 0.8908], ["O", 0.259, 0.3693, 0.7009], ["Sn", 0.0632, 0.2803, 0.7288], ["Sn", 0.5137, 0.1391, 0.6694], ["Sn", 0.8761, 0.9037, 0.7446], ["O", 0.0341, 0.55, 0.8631], ["O", 0.3475, 0.6744, 0.6458], ["O", 0.3413, 0.3499, 0.914], ["O", 0.8177, 0.6294, 0.6464], ["Sn", 0.8272, 0.5051, 0.9377], ["O", 0.6155, 0.9233, 0.8588], ["Sn", 0.8908, 0.4547, 0.7289], ["O", 0.4847, 0.485, 0.8635], ["O", 0.2017, 0.0432, 0.9103], ["O", 0.4394, 0.4439, 0.751], ["O", 0.3083, 0.1527, 0.9612], ["Sn", 0.9264, 0.6511, 0.8711], ["O", 0.5156, 0.9783, 0.755], ["Sn", 0.329, 0.5073, 0.9355], ["O", 0.9811, 0.972, 0.6428], ["Sn", 0.6556, 0.5862, 0.8359], ["O", 0.696, 0.3374, 0.9619], ["O", 0.1936, 0.34, 0.9602], ["O", 0.4847, 0.4604, 0.6481], ["O", 0.0457, 0.4321, 0.7034], ["O", 0.7036, 0.9848, 0.8048], ["Sn", 0.359, 0.9925, 0.7781], ["O", 0.3509, 0.1481, 0.6426], ["Sn", 0.0138, 0.3311, 0.6652], ["O", 0.001, 0.0332, 0.9593], ["O", 0.6563, 0.0039, 0.9153], ["Sn", 0.6758, 0.1417, 0.7367], ["O", 0.5347, 0.7618, 0.7009], ["O", 0.6769, 0.7252, 0.7537], ["O", 0.6955, 0.8456, 0.9615], ["Sn", 0.8372, 0.1071, 0.8339], ["O", 0.8596, 0.1645, 0.6446], ["Sn", 0.4322, 0.539, 0.7144], ["O", 0.7422, 0.9881, 0.7405], ["O", 0.1093, 0.8293, 0.8592], ["Sn", 0.1642, 0.6796, 0.9349], ["Sn", 0.3374, 0.0208, 0.9339], ["O", 0.446, 0.2224, 0.8574], ["O", 0.3488, 0.6993, 0.8621], ["Sn", 0.4967, 0.8375, 0.893], ["Sn", 0.4759, 0.8383, 0.6678], ["O", 0.5229, 0.0043, 0.6412], ["O", 0.6664, 0.865, 0.648], ["O", 0.799, 0.8374, 0.9105], ["O", 0.6599, 0.5064, 0.9162], ["O", 0.4842, 0.2848, 0.6894], ["O", 0.6622, 0.1328, 0.6942], ["O", 0.2195, 0.5698, 0.8145], ["O", 0.0012, 0.5457, 0.9616], ["O", 0.3822, 0.9443, 0.6882], ["O", 0.2302, 0.7926, 0.7666], ["O", 0.5147, 0.1888, 0.9133], ["Sn", 0.634, 0.4996, 0.7548], ["Sn", 0.5225, 0.8407, 0.8206], ["O", 0.044, 0.8743, 0.7386], ["O", 0.8376, 0.5944, 0.7492], ["O", 0.0307, 0.1188, 0.7564], ["O", 0.0983, 0.7281, 0.7025], ["Sn", 0.0085, 0.3623, 0.8873], ["Sn", 0.5538, 0.8149, 0.7457], ["O", 0.1954, 0.8461, 0.9593], ["O", 0.9567, 0.2668, 0.8085], ["O", 0.6168, 0.5525, 0.7062]]}, "definitions": "The barrier for holes is the channel's valence edge less the insulator's, and that for electrons is the insulator's conduction edge less the channel's. By our own rule, the glass's valence edge passes over one filled level for every 20 anions, which in oxides usually puts it 0.2 to 0.7 eV under the highest, and with nitrogen can put it further. Its conduction edge passes over up to as many empty levels that are spread over fewer than ten atoms.", "run_times": ["r²SCAN and HSE06 on the channel's crystal (4 atoms): 11 s on 16 vCPUs (Intel Xeon).", "melt, quench and vibrations of the glass with PET-MAD, 6 runs (111 atoms): 838 to 2,584 s each on 4 vCPUs (AMD EPYC, Intel Xeon).", "r²SCAN relaxation of the glass in the DFT code, 6 runs (111 atoms): 96 to 337 s each on 16 vCPUs (AMD EPYC).", "levels of the glass in the DFT code, once with HSE06 and twice with dielectric-dependent PBE0, 6 runs (111 atoms): 281 to 1,157 s each on 16 vCPUs (AMD EPYC, Intel Xeon).", "melt and quench of the insulator on the channel with PET-MAD, 10 runs (291 atoms): 908 to 3,306 s each on 16 vCPUs (AMD EPYC, Intel Xeon).", "r²SCAN relaxation of the stack in the DFT code, 10 runs (381 atoms): 415 to 918 s each on 16 vCPUs (AMD EPYC, Intel Xeon)."]}